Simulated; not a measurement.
{"formula": "SrCa2Al6", "space_group": "P6/mmm", "property": "relaxed structure and formation energy", "method": {"name": "r²SCAN", "program": "dft", "known_error": "On alloys and other crystals with few anions or none in our tests, it missed measured formation enthalpies by 0.05 eV per atom and volumes by 1.5% on average. Its competing phases and elements may have used any of our builds. Put on one zero, their energies agreed within 0.13 meV per atom in nine of ten, but about one magnetic run in fifty ended in another state."}, "notes": ["The hull is built from a list of measured and predicted phases of these elements, in the same method. Most of those were relaxed by a learned potential and then loosely by DFT, which in a few left the potential's cell as it was.", "The states at the Fermi level are averaged over about 0.1 eV.", "The formation energy is relative to fcc Sr (ferromagnetic in r²SCAN, unlike the real metal; the moments lower that metal by about 8 meV per Sr atom), fcc Ca and fcc Al.", "Our list of phases has no other structure of this formula, so none was compared."], "structure": {"cell": {"a": 7.988, "c": 3.942}, "sites": [["Sr", "1a", 0, 0, 0], ["Ca", "2c", "1/3", "2/3", 0], ["Al", "6k", 0.3361, 0, 0.5]], "relaxed_in": "r²SCAN", "before_relaxation": {"source": "a calculated one from the Alexandria database", "space_group": "P6/mmm", "cell": {"a": 7.931, "c": 4.063}, "sites": [["Sr", "1a", 0, 0, 0], ["Ca", "2c", "1/3", "2/3", 0], ["Al", "6k", 0.3357, 0, 0.5]]}}, "values": {"formation_energy_eV_per_atom": -0.257, "energy_above_hull_meV_per_atom": 85, "cohesive_energy_eV_per_atom": 3.31, "band_gap_eV": 0.0, "states_at_fermi_level_per_eV_per_atom": 0.46, "unenhanced_sommerfeld_coefficient_mJ_per_K2_per_mol_of_atoms": 1.08, "density_g_per_cm3": 2.51, "volume_Å3_per_atom": 24.2, "magnetic_order": "none", "dimensions_of_bonding": 3, "is_polar": false, "nearest_neighbours_Å": {"Al–Al": 2.62, "Ca–Al": 3.3, "Sr–Al": 3.33}, "neighbours": {"Sr": "12 Al at 3.33 Å and 2 Sr at 3.94 Å", "Ca": "12 Al at 3.30 Å", "Al": "3 Al (1 at 2.62 and 2 at 2.69 Å), 4 Ca at 3.30 Å and 2 Sr at 3.33 Å"}, "shortest_distances_of_other_pairs_Å": {"Ca–Ca": 3.94}, "lowest_mixture_of_other_formulas": [{"formula": "CaAl2", "space_group": "Fd-3m", "share_of_atoms": 0.667, "formation_energy_eV_per_atom": -0.363, "structure_is_from": "the Materials Project"}, {"formula": "SrAl2", "space_group": "Imma", "share_of_atoms": 0.333, "formation_energy_eV_per_atom": -0.3, "structure_is_from": "the Materials Project"}], "energy_above_that_mixture_meV_per_atom": 85}, "notes_on_the_results": {"notes": ["DFT reaches this structure both by itself and after a learned potential has taken the relaxation's first steps. No distortion of lower symmetry was looked for, except any that an order of spins or orbitals brings, so the crystal may be unstable against one.", "No moments survive from a start with parallel spins."]}, "run_times": {"relaxation_and_ground_state": ["The learned potential PET-MAD, first guess at the structure, which DFT may not use (9 atoms): 14 s on 4 vCPUs (Intel Xeon).", "r²SCAN single point, 5 runs (9 atoms): from 8 s (45 k-points, spin-polarised) to 15 s (588 k-points) on 4 vCPUs (AMD EPYC), summing to 49 s.", "r²SCAN relaxation, 3 runs (9 atoms): from 10 s (112 k-points, 4 steps) to 18 s (225 k-points, 9 steps) on 4 vCPUs, summing to 39 s.", "r²SCAN relaxation (9 atoms, 588 k-points, 6 steps): 9 s on 16 vCPUs (AMD EPYC).", "r²SCAN single point with band energies (9 atoms, 250 k-points, bands at 128 k-points): 4 s on 16 vCPUs (AMD EPYC).", "Together these used 10 vCPU-minutes."]}}